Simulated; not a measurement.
{"property": "binding energies and charge levels of a defect pair", "host": "zinc-blende InP", "formula": "InP", "space_group": "F-43m", "defect": "Sn on a site of In next to an interstitial H", "symbol": "Sn_In–H_i", "method": "The defects' values and the gaps are calculated by DFT, and not measured. The main ones are the hybrid HSE06's, with r²SCAN's beside them where those were obtained. The program is the DFT code, a plane-wave PAW code, at 420 eV, with one mean-value k-point in each supercell. In every functional the cell is held at r²SCAN's lattice, and the host's sites and the distances between them are r²SCAN's. At each charge r²SCAN relaxed many starts in the small cell (sites, bonds made or broken, spins and random moves), and the best of those in the main cell. HSE06 then relaxed the best few at the charges that might be stable, with further starts where a carrier might settle on one atom. In the main cell the lowest states' energies add r²SCAN's change from that k-point to a 2×2×2 mesh. Charged cells have Kumagai and Oba's correction (Phys. Rev. B 89, 195205), by our own code, with the static permittivity. Band edges are the perfect crystal's in the same functional, a hybrid's from a coarse mesh plus r²SCAN's change to a fine one, and they aren't shifted to the measured gap. As a check of the size, r²SCAN's lowest structures were relaxed again in the large cell. There is no spin–orbit coupling, dispersion term or vibrational energy. Each run's spin is collinear and fixed. Open shells with no net spin were tried only on dangling bonds in a covalent crystal, or where some moments had turned over by themselves. Holes on separate anions were mostly tried only with parallel spins, so their net spin is undecided.", "known_error": "Against 60 measured levels of pairs, most of them in Si and none a deep one in an oxide, this method's HSE06 missed by 0.09 eV on average and by at most 0.42, so close levels or spins may be in the wrong order, and 14 of the 60 came out metastable or at or beyond a band's edge. Against 18 measured binding energies HSE06 missed by 0.21 eV on average and by at most 0.74, nearly always binding too strongly. Other functionals' values weren't checked against measurements. Levels in wide-gap oxides and nitrides are probably less sure, since they move with the share of exact exchange. The large cell moved about 95% of r²SCAN's levels and bindings by 0.09 eV or less, though it tends to move a layered host's further. Searching 61 defects again, with three times the random moves, found a lower state in HSE06 for 5 of them, by 0.2 to 0.5 eV, and at 7 of 183 stable charges.", "definitions": "The two parts are nearest neighbours of their kinds of site, and an interstitial lies beside its partner or on an atom beside it. A binding energy is the separate parts' energy less the pair's, so it's positive where they attract. At a fixed charge the parts share it in the cheapest way that their counted states allow, which may leave a hole (h⁺) or an electron (e⁻) to the crystal. At a given Fermi level each has its own stable charge, and electrons come and go at that level. A neutral defect is the lowest of its neutral state and its charged ones with their carriers given to the crystal, at the band's edge or self-trapped. Each charge has the lowest sites, shape and spin that were found for it, so a level may join states on unlike sites. Levels are thermodynamic. Stable charges, structures and unlabelled values are HSE06's. A level at or just beyond an edge is of a localised state, and may lie inside the real gap, above all where HSE06's is too narrow. Another functional's values are for the same charges, from its own valence band, and may lie outside its own gap. They're left out where no such state was obtained in it, or its lowest isn't counted. A state isn't counted if a carrier has over 30% of its weight spread on the far half of the atoms, so shallow, hydrogen-like levels are missing, and such a donor or acceptor shows as charged across the gap. Nor is one in which the host breaks down at an extreme charge, by joining its anions with more holes than the parts bring or by further atoms leaving their sites, though most that have a milder charge's shape do count, as do most pairs with v_O at +2. Such states weren't searched in full. A state's energy is its cell's less the perfect cell's, with its electrons exchanged at the valence band's top and no reservoir for its atoms. Its nearest atoms are in Å from its middle. An atom's moment is the spin in its share of the cell, which can be a neighbour's dangling bond's. A small v is a vacancy.", "notes_with_values_in_HSE06_unless_they_name_another_method": [], "band_gap_eV": {"HSE06": 1.35, "r2SCAN": 1.03}, "binding_energies": {"at_fixed_charge": [{"reaction": "Sn_In(+1) + H_i(+1) → Sn_In–H_i(+2)", "binding_eV": {"HSE06": -0.29, "r2SCAN": -0.29, "r2SCAN_in_the_large_cell": -0.29}}, {"reaction": "Sn_In(+1) + H_i(-1) → Sn_In–H_i(0)", "binding_eV": {"HSE06": 0.86, "r2SCAN": 0.8, "r2SCAN_in_the_large_cell": 0.8}}], "by_fermi_level_in_HSE06": [{"fermi_level": "the valence band's top", "reaction": "Sn_In(+1) + H_i(+1) → Sn_In–H_i(+2)", "binding_eV": {"HSE06": -0.29}}, {"fermi_level": "mid-gap", "reaction": "Sn_In(+1) + H_i(+1) → Sn_In–H_i(+2)", "binding_eV": {"HSE06": -0.29}}, {"fermi_level": "the conduction band's bottom", "reaction": "Sn_In(+1) + H_i(-1) → Sn_In–H_i(0)", "binding_eV": {"HSE06": 0.86}}], "between_neutral_defects_in_HSE06": {"binding_eV": {"HSE06": 0.91}, "with_their_carriers_in_the_crystal": ["Sn_In(+1)", "H_i(+1)"]}}, "stable_charges_in_HSE06": [2, 0], "charge_transition_levels": [{"transition": "(+2/0)", "above_valence_band_eV": {"HSE06": 0.75, "r2SCAN": 0.49, "r2SCAN_in_the_large_cell": 0.49}, "below_conduction_band_in_HSE06_eV": 0.6}], "levels_of_metastable_charges_between": [{"transition": "(+2/+1)", "above_valence_band_eV": {"HSE06": 1.05, "r2SCAN": 0.72}, "below_conduction_band_in_HSE06_eV": 0.3}, {"transition": "(+1/0)", "above_valence_band_eV": {"HSE06": 0.45, "r2SCAN": 0.25}, "below_conduction_band_in_HSE06_eV": 0.9}], "parts_alone": {"Sn_In": {"stable_charges_in_HSE06": [1], "charge_transition_levels": []}, "H_i": {"stable_charges_in_HSE06": [1, -1], "charge_transition_levels": [{"transition": "(+1/-1)", "above_valence_band_eV": {"HSE06": 1.33, "r2SCAN": 1.03, "r2SCAN_in_the_large_cell": 1.03}, "below_conduction_band_in_HSE06_eV": 0.03}], "levels_of_metastable_charges_between": [{"transition": "(0/-1)", "above_valence_band_eV": {"HSE06": 1.02, "r2SCAN": 0.75, "r2SCAN_in_the_large_cell": 0.75}, "below_conduction_band_in_HSE06_eV": 0.33}]}}, "states": [{"method": "HSE06, with r²SCAN's change to the finer mesh in its energy", "charge": 2, "stable_for_fermi_levels_eV": [0.0, 0.75], "net_spin_μB": 0, "structure": "One H lies between the sites, with 1 P at 1.42 Å. One Sn lies on a 4-fold site of In, with 4 P at 2.51 to 2.55 Å and 1 H at 3.03 Å. Those two atoms are 3.03 Å apart. Of the host's other atoms, these have drawn apart: P–In from 2.56 to 3.62 Å.", "energy_eV": {"HSE06": -442.39}, "of_which_Kumagai_Oba_correction_eV": 0.373, "nearest_atoms": ["H 1.04 -0.37 -1.04", "Sn -1.04 0.37 1.04", "P 0.30 -1.33 -0.30", "In 2.41 0.70 -2.42", "P -2.46 -1.15 2.45", "P 0.53 1.81 2.40", "P -2.41 1.81 -0.53", "In 2.09 -2.70 1.04", "In -1.05 -2.70 -2.10", "P 3.56 1.86 -0.53", "P 0.53 1.86 -3.57"], "next_state_found": {"method": "HSE06", "higher_by_eV": {"HSE06": 0.56}, "net_spin_μB": 0, "structure": "One Sn lies 0.62 Å from a 4-fold site of In, with 1 H at 2.14 Å and 3 P at 2.47 Å. One H lies between the sites, with 1 P at 1.44 Å. Those two atoms are 2.14 Å apart."}}, {"method": "HSE06, with r²SCAN's change to the finer mesh in its energy", "charge": 1, "stable_for_fermi_levels_eV": null, "net_spin_μB": 1, "structure": "One Sn lies on a 4-fold site of In, with 4 P at 2.55 to 3.16 Å. One H lies between the sites, with 1 P at 1.44 Å. Those two atoms are 4.59 Å apart. Its largest moments, in μB, are 0.38 on Sn, 0.10 on P, 0.10 on P and 0.10 on P.", "energy_eV": {"HSE06": -441.341}, "of_which_Kumagai_Oba_correction_eV": 0.096}, {"method": "HSE06, with r²SCAN's change to the finer mesh in its energy", "charge": 0, "stable_for_fermi_levels_eV": [0.75, 1.35], "net_spin_μB": 0, "structure": "One Sn lies on a 4-fold site of In, with 4 P at 2.63 to 3.15 Å. One H lies between the sites, with 1 P at 1.43 Å. Those two atoms are 4.59 Å apart.", "energy_eV": {"HSE06": -440.892}, "of_which_Kumagai_Oba_correction_eV": 0, "nearest_atoms": ["Sn 1.33 1.32 -1.32", "H -1.33 -1.32 1.32", "P -0.50 -0.50 0.50", "P 2.96 2.96 -0.08", "P 2.96 0.08 -2.96", "P 0.08 2.96 -2.96", "P -3.02 -3.02 -0.01", "P -3.02 0.01 3.02", "P 0.01 -3.02 3.02", "In -1.57 -1.57 -1.55", "In -1.57 1.55 1.57", "In 1.55 -1.57 1.57", "In -4.44 -1.48 1.48", "In -1.48 -4.44 1.48", "In -1.48 -1.48 4.44"], "next_state_found": {"method": "HSE06, with r²SCAN's change to the finer mesh in its energy", "higher_by_eV": {"HSE06": 0.2}, "net_spin_μB": 0, "structure": "One Sn lies 0.49 Å from a 4-fold site of In, with 1 H at 1.85 Å and 4 P at 2.55 to 2.80 Å. One H lies between the sites, with 1 Sn at 1.85 Å, 3 In at 2.61 Å and 3 P at 2.94 Å. Those two atoms are 1.85 Å apart."}}], "search": {"charges_tried": [-2, -1, 0, 1, 2, 3, 4], "r2SCAN_relaxations_in_the_small_cell": 340, "r2SCAN_relaxations_in_the_main_cell": 32, "HSE06_relaxations": 11}, "host_crystal": {"lattice": "relaxed in r²SCAN", "primitive_cell_Å": ["2.9536 -2.9536 0.0000", "-2.9536 0.0000 -2.9536", "2.9536 2.9536 0.0000"], "atoms_Å": ["In 0.0000 0.0000 0.0000", "P 1.4768 -1.4768 -1.4768"], "static_permittivity_in_r2SCAN_xx_yy_zz": [12.7, 12.7, 12.7], "supercells": {"small": {"atoms": 64, "nearest_image_Å": 11.8}, "main": {"atoms": 216, "nearest_image_Å": 17.7, "matrix": [[-3, -6, -3], [-3, 0, 3], [-3, 0, -3]], "k_point": [0.23, -0.23, -0.25]}, "large": {"atoms": 512, "nearest_image_Å": 23.6}}}, "run_times": ["search of many r²SCAN relaxations, four at a time, in the small cell, 11 runs (64 to 65 atoms): 957 to 1,821 s each on 16 vCPUs (AMD EPYC).", "r²SCAN relaxation, in the main cell, 33 runs: 4 to 14 s each on one H100.", "HSE06 band edges, in the primitive cell (2 atoms): 10 s on 32 vCPUs (AMD EPYC).", "r²SCAN band edges, in the primitive cell, 2 runs (2 atoms): 5 to 24 s each on 32 vCPUs (AMD EPYC).", "HSE06 relaxation, in the main cell, 12 runs: 12 to 68 s each on one H100.", "r²SCAN single point, in the main cell on 2×2×2 k-points, 17 runs: 8 to 15 s each on one H100.", "r²SCAN single point, in the main cell, 6 runs: 4 to 7 s each on one H100.", "r²SCAN relaxation, in the large cell, 3 runs: 12 to 18 s each on one H100."]}